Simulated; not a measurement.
{"formula": "La6SiP2Se3", "space_group": "C2/m", "property": "Bader charges", "method": {"name": "r²SCAN+rVV10, with Bader's analysis of the density", "program": "our DFT code", "known_error": "In our tests on over 100 crystals, our DFT code's and VASP's mean charges of an element differed by 0.01 e in the median, and by about 0.3 e at most, in perchlorates, where our DFT code's match a calculation with all the electrons."}, "notes": ["Sites are numbered by element in the order of the structure's list, and are given only where an element's atoms differ by 0.05 e or more.", "A Bader charge is not an oxidation state: in a salt it's usually smaller, and in an alloy it also counts how the atoms share the space.", "Our own script averages the atoms' charges, and gives any maximum of the density on a bond between two like atoms of a non-metal or metalloid to those atoms.", "Electrons between the atoms, as in an electride, count as an atom's unless the density has a maximum there."], "values": {"mean_charges_e": {"La": 1.62, "Si": -1.88, "P": -1.82, "Se": -1.41}, "charges_of_unlike_sites_e": {"La1": 1.62, "La2": 1.67, "La3": 1.58}, "mean_basin_volumes_Å3": {"La": 23.1, "Si": 35.0, "P": 32.7, "Se": 34.0}}, "structure": {"cell": {"a": 18.854, "b": 4.302, "c": 8.662, "beta": 103.8}, "sites": [["La", "4i", 0.1639, 0, 0.0916], ["La", "4i", 0.17, 0, 0.5745], ["La", "4i", 0.4969, 0, 0.7557], ["Si", "2a", 0, 0, 0], ["P", "4i", 0.3321, 0, 0.6646], ["Se", "2c", 0, 0, 0.5], ["Se", "4i", 0.333, 0, 0.168]], "relaxed_in": "r²SCAN+rVV10", "starting_structure": "a calculated one from the Alexandria database"}, "ground_state": {"method": "r²SCAN+rVV10", "program": "our DFT code", "energy_above_hull_meV_per_atom": 7, "magnetic_order": "none"}, "run_times": {"this_property": ["Our DFT code, r²SCAN+rVV10 single point with Bader charges (12 atoms, 288 k-points): 25 s on 16 vCPUs (AMD EPYC)."]}}